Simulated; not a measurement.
{"formula": "NH4CsF2", "space_group": "Pnma", "property": "electronic permittivity and Born charges", "method": {"name": "HSE06 perturbation theory, with the ions held, on the structure from r²SCAN", "program": "dft", "known_error": "In our tests of HSE06 on 19 crystals without moments, the electronic permittivity was typically 2% from the measured one, and at worst 35% too low, but no tested crystal was molecular or hydrogen-bonded."}, "notes": ["The indices and the reflectance, at normal incidence, hold well below the gap and above the vibrations, and the polarisability is by Clausius and Mossotti's relation. A single permittivity is a mean over directions, and the single index and the reflectance follow from the mean electronic permittivity. The principal indices are listed lowest first, and the birefringence is their spread.", "Tensors have x along a and y in the plane of a and b, and a Born tensor is that of the atom at its site's listed position, with a row for each direction of the field. An element's sites are numbered in the structure's order.", "The structure's stability wasn't tested in HSE06.", "The remaining notes are on the crystal's structure and ground state.", "The gap in r²SCAN is typically 20 to 30% too narrow, by our tests."], "structure": {"cell": {"a": 7.189, "b": 4.139, "c": 13.622}, "sites": [["Cs", "4c", 0.1084, 0.25, 0.1444], ["N", "4c", 0.3574, 0.25, 0.8934], ["H", "4c", 0.2658, 0.25, 0.8331], ["H", "4c", 0.4895, 0.25, 0.8639], ["H", "8d", 0.1698, 0.545, 0.4361], ["F", "4c", 0.1365, 0.25, 0.7398], ["F", "4c", 0.2593, 0.25, 0.4984]], "relaxed_in": "r²SCAN", "starting_structure": "a calculated one from the Materials Project"}, "values": {"electronic_permittivity": 2.08, "refractive_index": 1.44, "principal_refractive_indices": [1.43, 1.448, 1.449], "birefringence": 0.02, "reflectance_below_the_gap": 0.033, "electronic_polarisability_Å3_per_formula_unit": 6.41, "electronic_permittivity_tensor": [[2.04, 0, 0], [0, 2.1, 0], [0, 0, 2.1]], "born_charges_e": [{"site": "Cs", "mean": 1.28, "tensor": [[1.2, 0, 0.02], [0, 1.4, 0], [0, 0, 1.24]]}, {"site": "N", "mean": -0.9, "tensor": [[-0.78, 0, 0.03], [0, -0.88, 0], [0.05, 0, -1.04]]}, {"site": "H1", "mean": 0.59, "tensor": [[0.62, 0, 0.5], [0, 0.23, 0], [0.48, 0, 0.91]]}, {"site": "H2", "mean": 0.5, "tensor": [[0.7, 0, -0.31], [0, 0.19, 0], [-0.31, 0, 0.6]]}, {"site": "H3", "mean": 0.57, "tensor": [[0.33, -0.25, 0.15], [-0.27, 0.85, -0.43], [0.16, -0.43, 0.53]]}, {"site": "F1", "mean": -1.3, "tensor": [[-1.37, 0, -0.28], [0, -1.08, 0], [-0.17, 0, -1.45]]}, {"site": "F2", "mean": -1.3, "tensor": [[-1.02, 0, -0.12], [0, -1.56, 0], [-0.23, 0, -1.32]]}]}, "ground_state": {"method": "r²SCAN", "program": "dft", "energy_above_hull_meV_per_atom": 0, "magnetic_order": "none"}, "run_times": {"this_property": ["HSE06 single point (32 atoms, 6 k-points): 16 s on 16 vCPUs (AMD EPYC).", "HSE06 DFPT permittivity and Born charges with their ground state (32 atoms, 6 k-points, further k-points of its own for the field's response): 50 s on 16 vCPUs (AMD EPYC).", "Together these used 18 vCPU-minutes."]}}